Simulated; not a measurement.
{"formula": "PtTe2", "space_group": "P-3m1", "property": "plasma frequency and Fermi velocity", "method": {"name": "r²SCAN+rVV10", "program": "The DFT code and BoltzTraP2 26.3.1", "known_error": "In our tests on 28 metals, its plasma frequencies missed the measured ones by 13% in the median and were mostly too high, most of all in the magnets Fe and FeSn, at 1.7 and 2.6 times the measured."}, "notes": ["BoltzTraP2 interpolated the bands from 336 irreducible k-points. The sums over the Fermi surface are at 300 K, without spin–orbit coupling. The plasma frequency is Drude's, unscreened. All electrons are taken to have one mean free path λ, which isn't calculated. Correlations that make electrons heavier are left out."], "structure": {"cell": {"a": 4.041, "c": 5.301}, "sites": [["Pt", "1a", 0, 0, 0], ["Te", "2d", "1/3", "2/3", 0.2569]], "relaxed_in": "r²SCAN+rVV10", "starting_structure": "a measured one from the Crystallography Open Database"}, "values": {"plasma_frequency_eV": 4.08, "rms_fermi_velocity_1e5_m_per_s": 6.25, "resistivity_times_mean_free_path_1e-16_ohm_m2": 20.1, "lowest_plasma_frequency_eV": 3.94, "highest_plasma_frequency_eV": 4.14, "resistivity_times_mean_free_path_along_best_axis_1e-16_ohm_m2": 19.8, "resistivity_times_mean_free_path_along_worst_axis_1e-16_ohm_m2": 20.2}, "measured": ["The measured plasma energy is 3.43 eV, in the basal plane, at 10 K, from infrared reflectivity, on a single crystal (Lee et al., arXiv:2610.30978, 2026).", "Measured: plasma energy 3.43 eV (in the basal plane, 10 K, Drude-Lorentz fit to infrared conductivity)."], "ground_state": {"method": "r²SCAN+rVV10", "program": "dft", "energy_above_hull_meV_per_atom": 0, "magnetic_order": "none"}, "notes_on_the_results": {"notes": ["The plasma frequency is 4.14 eV in the ab plane and 3.94 along c, with a root mean square of 4.08.", "The resistivity times λ is 20.2 × 10⁻¹⁶ Ω m² in the ab plane and 19.8 along c, with a harmonic mean of 20.1."]}, "run_times": {"this_property": ["r²SCAN+rVV10 single point with band energies, 3 runs (3 atoms, 800 k-points): from 7 s (bands at 131 k-points) to 10 s (bands at 336 k-points) on 4 vCPUs (AMD EPYC), summing to 26 s.", "BoltzTraP2, band interpolation and Boltzmann transport, 2 runs (3 atoms, 3 bands): 8 s (131 irreducible k-points) and 8 s (336 irreducible k-points) on 4 vCPUs (AMD EPYC).", "Together these used 2.8 vCPU-minutes."]}}